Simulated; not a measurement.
{"formula": "Ba4HfTi3O12", "space_group": "I4mm", "property": "pair of antisites", "of": {"defect": "Hf and Ti on each other's sites", "charge": 0}, "method": {"name": "r²SCAN supercell, relaxed in a fixed cell", "program": "dft", "known_error": "It wasn't checked against measurement; in seven tests a larger cell changed it by up to 0.34 eV, and may change it by more where the two atoms aren't neighbours or leave their sites."}, "notes": ["Two nearby atoms of unlike elements, from among Ba, Hf and Ti, were exchanged in a supercell of 80 atoms that repeats every 11.4 Å, and all atoms were relaxed in the fixed cell.", "Only the neutral defect was calculated, though in a crystal with a gap a charged one may cost less.", "An element's sites are numbered in the order in which the structure lists them.", "The values leave out spin–orbit coupling.", "The remaining notes are on the crystal's structure and ground state.", "The gap in r²SCAN is typically 20 to 30% too narrow, by our tests."], "caution": "Some of these results are doubtful; see the notes after them.", "values": {"energy_to_exchange_two_nearby_atoms_eV": 0.06}, "structure": {"cell": {"a": 8.061, "c": 8.185}, "sites": [["Ba", "8c", 0.2493, 0.2493, 0], ["Hf", "2a", 0, 0, 0.2527], ["Ti", "2a", 0, 0, 0.7507], ["Ti", "4b", 0, 0.5, 0.2377], ["O", "2a", 0, 0, 0.0001], ["O", "2a", 0, 0, 0.5129], ["O", "4b", 0, 0.5, 0.0154], ["O", "8d", 0.2496, 0, 0.7557], ["O", "8d", 0.2574, 0, 0.2584]], "relaxed_in": "r²SCAN", "starting_structure": "an ordered model of a disordered alloy, made by putting other elements into a structure from the Materials Project or the Crystallography Open Database and relaxing it with the learned potential PET-OMat"}, "ground_state": {"method": "r²SCAN", "program": "dft", "energy_above_hull_meV_per_atom": 8, "magnetic_order": "none"}, "notes_on_the_results": {"notes": ["Another defect let the crystal relax to a form that is 4 meV per atom lower, so the crystal is unstable at 0 K, and these numbers are for the undistorted form.", "The cheapest pair is Hf–Ti2 (4.03 Å), whose exchange takes 0.06 eV.", "The mean distance to the atoms that were nearest to each site goes from 2.08 to 2.01 Å with Ti on Hf's site (6 O, which end at 1.86 to 2.24 Å) and from 1.96 to 2.07 Å with Hf on Ti2's site (5 O).", "The crystal's gap in r²SCAN is 2.50 eV, and the swap leaves no level deep in it, and no free electrons or holes.", "The swap is set against the supercell relaxed without it, which lies 0.18 eV under the undistorted crystal. A learned potential (PET-OMat) gave DFT its first guesses. It finds the crystal itself ready to distort, as DFT does, so it didn't look for other minima, and one may be lower. Also relaxed: Hf–Ti1 (4.08 Å), at the same energy; Hf–Ti1 (4.11 Å), 0.01 eV higher. Further pairs were relaxed only with that potential, which puts Ba–Ti2 (3.45 Å), Ba–Hf (3.50 Å), Ba–Hf (3.52 Å) and 3 more higher, though it can misrank them."]}, "run_times": {"this_property": ["The learned potential PET-OMat, relaxations of a supercell with an antisite pair (80 atoms, 9 defect positions): 1.7 min on 16 vCPUs (AMD EPYC).", "r²SCAN relaxation in a fixed cell, 4 runs (80 atoms, 2×2×2 k-mesh, 6 steps): 23 to 43 s each on 16 vCPUs (AMD EPYC), summing to 2.0 min.", "r²SCAN single point, 10 runs (80 atoms): from 25 s (2×2×2 k-mesh, spin-polarised) to 81 s (16 k-points) on 16 vCPUs, summing to 6.7 min.", "r²SCAN single point, 2 runs (20 atoms): 13 s (32 k-points) and 17 s (4×4×4 k-mesh) on 4 vCPUs (AMD EPYC).", "Together these used 2.8 vCPU-hours.", "Its runs, timed or not, include those on the perfect crystal."]}}